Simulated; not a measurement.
{"formula": "Na2ZrSe2S", "space_group": "C2/m", "property": "orbital make-up of the electronic states", "method": {"name": "r²SCAN, with Löwdin's projections of the states", "program": "our DFT code", "known_error": "In our tests on 61 crystals, our DFT code and VASP agreed within 0.05 eV on a centre and 1 point on a share nine times in ten, but another choice of orbitals often changes a share by 10 to 60% of itself, and typically moves a centre by 0.1 eV, or by 0.3 for an early metal's d and 0.7 for a metal's p."}, "notes": ["Our DFT code projects the states on free atoms' orbitals, made orthogonal by Löwdin's method, and our own script averages over energy, so counts and shares are approximate.", "A shell's centre is the mean energy of the middle 80% of its filled states, over all its element's atoms, and its marks are the means around their 10% and 90% points. Its count includes its share of the bonds, so a formally empty shell has one too.", "Energies are from the valence-band top, and states are counted down to −17 eV. A shell may have gaps between its marks, so its centre is a mean and needn't be a level. Weight in a distant band can pull a mark far out, and the centre too.", "The shares of the highest filled and the lowest empty state are means over any states that are degenerate with them. Those within 0.3 eV can differ, since a flatter band nearby can outweigh that state.", "The rest of the states lies in shells that aren't named, such as most elements' outer s, or in no orbital, as between the atoms. Most metals' empty p shells aren't projected on, so their neighbours' counts and shares take in part of that weight.", "These states are calculated without spin–orbit coupling, which would split Se 4p.", "The remaining notes are on the crystal's structure and ground state.", "The gap in r²SCAN is typically 20 to 30% too narrow, by our tests."], "structure": {"cell": {"a": 6.894, "b": 11.825, "c": 7.125, "beta": 108.82}, "sites": [["Na", "2a", 0, 0, 0], ["Na", "2d", 0, 0.5, 0.5], ["Na", "4g", 0, 0.3478, 0], ["Zr", "4h", 0, 0.162, 0.5], ["Se", "8j", 0.2443, 0.1799, 0.2712], ["S", "4i", 0.2084, 0, 0.7167]], "relaxed_in": "r²SCAN", "starting_structure": "a calculated one from the Open Quantum Materials Database"}, "values": {"filled_shells": {"Zr 4d": {"electrons_per_atom": 2.5, "centre_eV": null, "lower_mark_eV": null, "upper_mark_eV": -1.2}, "Se 4p": {"electrons_per_atom": 4.9, "centre_eV": -1.7, "lower_mark_eV": -3.2, "upper_mark_eV": -0.4}, "S 3p": {"electrons_per_atom": 4.9, "centre_eV": -2.24, "lower_mark_eV": -3.4, "upper_mark_eV": -0.8}}, "shares_within_0.3_eV_of_the_valence_band_top_percent": {"Se 4p": 80, "S 3p": 15, "Zr 4d": 3, "the rest": 2}, "shares_within_0.3_eV_of_the_conduction_band_bottom_percent": {"Zr 4d": 74, "Se 4p": 8, "S 3p": 5, "the rest": 13}, "shares_of_the_highest_filled_state_percent": {"Se 4p": 80, "S 3p": 17, "Zr 4d": 2, "the rest": 1}, "shares_of_the_lowest_empty_state_percent": {"Zr 4d": 75, "S 3p": 5, "Se 4p": 4, "the rest": 16}}, "ground_state": {"method": "r²SCAN", "program": "our DFT code", "energy_above_hull_meV_per_atom": 4, "magnetic_order": "none"}, "notes_on_the_results": {"notes": ["Part of Zr 4d lies far down, among the s bands, which pull its lower mark down to −8.8 eV, and can pull its centre too, which comes out at −2.84 eV, so neither is given as a value."]}, "run_times": {"this_property": ["Our DFT code, r²SCAN single point with density of states (12 atoms, 100 k-points, 900-point k-mesh for the density of states): 53 s on 16 vCPUs (Intel Xeon)."]}}